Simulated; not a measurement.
{"material": "amorphous Ge₄₅Si₁₂Se₂₅Te₁₈", "family": "infrared chalcogenide glasses", "design": {"base": "Ge", "second": "Se", "second_percent": 25, "third": "Si", "third_percent": 12, "fourth": "Te", "fourth_percent": 18}, "nominal_atomic_percent": {"Ge": 45.0, "Se": 25.0, "Si": 12.0, "Te": 18.0}, "method": "One cell of this glass, which learned potentials quenched from the melt and DFT then relaxed. One cell's values scatter about the glass's. The melts were cooled under a load, which was chosen to bring six trial glasses near their measured densities. So fast a quench leaves more disorder than a real glass has, and the composition may really crystallise or unmix. VASP then calculated the cells in r²SCAN+rVV10 at one k-point, without spin. A cell counts as relaxed if no force is over 0.15 eV/Å. A learned potential proposes how the ions follow a strain or a field, and directions in which it slides are pinned. That can leave one cell's modulus a fifth too high. The moduli are Voigt's averages, an upper bound. Neighbours are counted within 0.4 Å of the sum of their covalent radii but not across four-membered rings, and their means are over the atoms. The mean bond length averages each kind of bond's median. The formation energy is from the elements' crystals and molecules, whose runs had their own cutoff and k-meshes, with no correction. The electrons' responses are plain r²SCAN's. The spectrum is of independent electrons on a finer mesh, with the empty bands raised by HSE06's shift. Tauc's line is fitted where α is 100,000 to 400,000 per cm. The index is at 1550 nm, from that spectrum alone. The index leaves out the defects' absorption, below the Tauc gap or under 0.25 eV in r²SCAN. A nearly gapless cell's index can be a fifth from the others'.", "check_against_measurements": {"summary": "Against measurements on chalcogenide films and glasses, this method's mean error, and its root-mean-square error in a change, were: density 3% low and 4% (32 cases, and 1 with no value); Young's modulus 14% low and 20% (32 cases); index 7% high and 11% (18 cases); dielectric constant κ 4% high and 24% (8 cases, and 2 with no value); Tauc gap 22% low and 29% (27 cases). Over amorphous materials of all sorts, they were 1% high and 2% for 50 bond lengths, and 1% high and 13% for 53 coordination numbers. Between like materials the Tauc gap did no better than predicting no change. There were too few cases to judge dielectric constant κ. No formation energy or thermal conductivity was compared.", "properties": {"density": {"bar": "met", "least_change_taken_as_resolved": "10%"}, "Young's modulus": {"bar": "missed, with an error in a change of 20%, against a bar of 13% and 44% for predicting no change", "least_change_taken_as_resolved": "22%"}, "refractive index": {"bar": "missed, with an error in a change of 11%, against a bar of 3.5% and 22% for predicting no change", "least_change_taken_as_resolved": "13%"}, "mean bond length": {"bar": "missed, with an error in a change of 2.7% among films, against a bar of 2% and 22% for predicting no change", "least_change_taken_as_resolved": "4%"}, "mean coordination number": {"bar": "missed, with an error in a change of 13% (15% among films), against a bar of 10% and 69% for predicting no change", "least_change_taken_as_resolved": "17%"}}, "failed": {"Tauc gap, between like materials": "an error in a change of 29%, against a bar of 9% and 24% for predicting no change"}}, "atoms_in_the_cell": {"Ge": 45, "Se": 25, "Si": 12, "Te": 18}, "density_g_per_cm3": 4.648, "youngs_modulus_gpa": 30.825, "mean_coordination": 3.12, "mean_bond_length_angstrom": 2.507, "formation_energy_ev_per_atom": -0.021, "bulk_modulus_gpa": 22.693, "shear_modulus_gpa": 12.101, "failures": [], "structure_from_the_learned_potential": {"cubic_cell_side_angstrom": 14.122, "positions_angstrom": {"Ge": [[1.669, 6.833, 4.424], [2.986, 4.82, 4.033], [1.811, 11.05, 10.421], [13.919, 11.013, 8.898], [7.873, 11.625, 3.767], [8.733, 5.48, 8.343], [3.821, 0.815, 3.508], [6.945, 0.174, 10.839], [0.249, 8.553, 9.218], [9.797, 2.913, 11.367], [5.577, 8.466, 5.168], [13.068, 3.667, 8.749], [10.548, 7.216, 8.719], [4.748, 12.617, 2.805], [13.763, 1.19, 3.285], [13.784, 4.633, 1.397], [6.412, 14.012, 13.3], [12.968, 5.783, 11.803], [1.785, 5.746, 0.71], [1.728, 2.324, 13.76], [2.307, 13.438, 10.365], [7.994, 10.033, 7.315], [3.801, 9.048, 1.844], [4.886, 2.06, 5.409], [10.751, 11.657, 8.782], [10.558, 3.93, 9.279], [4.312, 1.802, 7.929], [12.053, 5.462, 14.024], [3.575, 2.165, 1.395], [12.812, 0.205, 11.467], [5.771, 1.985, 0.298], [3.048, 8.316, 5.951], [4.058, 6.221, 11.17], [6.8, 5.461, 13.576], [11.233, 7.309, 1.348], [10.475, 3.648, 13.652], [13.265, 3.91, 5.772], [0.861, 13.663, 6.365], [2.207, 0.023, 12.777], [2.306, 7.096, 12.714], [1.648, 1.039, 4.576], [1.964, 10.374, 5.19], [7.323, 2.619, 10.985], [9.128, 13.583, 9.671], [7.849, 12.723, 0.721]], "Se": [[1.637, 3.315, 5.441], [13.277, 13.022, 2.911], [11.12, 10.213, 2.61], [1.64, 7.8, 2.168], [9.622, 8.92, 5.711], [9.834, 12.041, 13.736], [2.603, 12.081, 6.707], [12.974, 0.902, 9.033], [10.813, 12.69, 5.534], [7.358, 10.386, 1.668], [3.239, 6.028, 8.911], [3.277, 9.254, 13.44], [2.149, 2.514, 8.715], [9.704, 8.354, 13.76], [10.259, 0.509, 11.603], [6.421, 8.138, 7.417], [12.112, 2.028, 4.757], [3.843, 3.852, 11.627], [7.415, 2.8, 1.851], [10.733, 6.195, 10.961], [0.714, 12.508, 13.764], [8.185, 13.803, 2.807], [13.946, 3.789, 11.055], [8.823, 4.527, 6.048], [7.06, 1.122, 5.673]], "Si": [[1.349, 10.561, 12.756], [3.588, 4.559, 1.734], [5.843, 3.519, 12.619], [13.098, 12.465, 5.133], [9.588, 10.178, 0.89], [8.602, 4.462, 0.793], [7.934, 2.705, 7.015], [1.07, 0.491, 8.607], [2.499, 8.136, 8.348], [9.98, 10.781, 4.526], [0.279, 7.655, 11.502], [13.871, 2.221, 1.152]], "Te": [[4.796, 13.617, 9.311], [3.939, 9.76, 9.622], [6.504, 7.124, 11.581], [2.364, 11.325, 2.739], [5.713, 11.469, 5.191], [13.475, 9.134, 13.317], [6.238, 3.643, 8.767], [4.252, 12.653, 13.547], [9.376, 9.44, 9.654], [9.862, 1.432, 7.93], [11.485, 1.505, 0.591], [13.275, 5.894, 3.787], [5.226, 4.689, 5.329], [5.429, 6.293, 1.548], [12.998, 6.813, 7.811], [13.519, 10.002, 5.362], [12.274, 11.665, 11.012], [9.423, 5.839, 2.682]]}}, "structure_relaxed_by_dft": {"cubic_cell_side_angstrom": 14.118, "positions_angstrom": {"Ge": [[1.515, 6.821, 4.496], [2.824, 4.804, 4.122], [1.89, 11.024, 10.491], [13.925, 11.058, 8.943], [7.866, 11.638, 3.811], [8.73, 5.613, 8.407], [3.766, 0.824, 3.606], [7.099, 14.025, 10.886], [0.342, 8.61, 9.298], [9.768, 2.892, 11.187], [5.504, 8.638, 5.171], [13.177, 3.925, 8.726], [10.641, 7.26, 8.657], [4.742, 12.679, 2.888], [13.76, 1.135, 3.206], [13.688, 4.642, 1.353], [6.279, 14.008, 13.325], [12.917, 5.852, 11.803], [1.755, 5.718, 0.737], [1.734, 2.338, 13.795], [2.31, 13.441, 10.408], [8.167, 9.99, 7.015], [3.809, 8.914, 1.953], [4.91, 2.08, 5.445], [11.253, 11.862, 8.664], [10.61, 4.026, 9.147], [4.355, 1.766, 7.95], [11.942, 5.492, 13.976], [3.522, 2.158, 1.486], [12.843, 0.232, 11.529], [5.7, 1.971, 0.35], [3.071, 8.278, 6.002], [4.091, 6.202, 11.217], [6.818, 5.417, 13.623], [11.146, 7.32, 1.337], [10.49, 3.582, 13.462], [12.938, 3.821, 5.694], [0.781, 13.637, 6.43], [2.157, 0.043, 12.812], [2.312, 7.057, 12.751], [1.562, 1.044, 4.64], [1.971, 10.329, 5.248], [7.308, 2.414, 11.018], [9.317, 13.669, 9.203], [7.77, 12.799, 0.738]], "Se": [[1.417, 3.324, 5.504], [13.232, 12.937, 2.944], [11.038, 10.375, 2.424], [1.576, 7.753, 2.202], [9.71, 8.673, 5.45], [9.569, 11.938, 13.533], [2.53, 12.038, 6.798], [13.014, 0.906, 9.061], [10.726, 12.479, 5.602], [7.206, 10.512, 1.657], [3.309, 6.054, 8.938], [3.301, 9.205, 13.5], [2.185, 2.516, 8.698], [9.518, 8.269, 13.787], [10.277, 0.497, 11.346], [6.484, 8.205, 7.356], [12.027, 1.829, 4.659], [3.886, 3.828, 11.626], [7.506, 2.652, 1.799], [10.715, 6.392, 10.965], [0.711, 12.518, 13.857], [8.358, 13.759, 2.839], [13.919, 3.849, 11.114], [8.572, 4.811, 6.045], [7.127, 1.223, 5.658]], "Si": [[1.394, 10.577, 12.844], [3.52, 4.531, 1.834], [5.874, 3.469, 12.639], [13.037, 12.417, 5.162], [9.404, 10.159, 0.811], [8.659, 4.324, 0.71], [7.984, 2.844, 6.969], [1.074, 0.507, 8.645], [2.595, 8.177, 8.414], [9.946, 10.628, 4.412], [0.29, 7.683, 11.561], [13.828, 2.21, 1.09]], "Te": [[4.811, 13.646, 9.379], [4.074, 9.825, 9.626], [6.523, 7.114, 11.671], [2.408, 11.268, 2.817], [5.727, 11.693, 5.282], [13.521, 9.138, 13.41], [6.265, 3.561, 8.842], [4.146, 12.612, 13.633], [9.642, 9.672, 9.302], [10.102, 1.704, 7.637], [11.488, 1.432, 0.48], [13.086, 5.819, 3.745], [5.037, 4.72, 5.461], [5.5, 6.121, 1.718], [13.162, 6.729, 7.881], [13.522, 9.961, 5.424], [12.323, 11.676, 11.15], [9.571, 5.556, 2.669]]}}, "run_times": ["melt and quench on a learned NEP in LAMMPS, and an anneal on PET-MAD-S 1.6, 6 runs (100 atoms): 775 to 858 s each on 4 vCPUs (Intel Xeon).", "r²SCAN+rVV10 relaxation in VASP, 6 runs (100 atoms): 624 to 1,291 s each on 16 vCPUs (AMD EPYC, Intel Xeon).", "r²SCAN response to a field in VASP, 4 runs (100 atoms): 1,517 to 2,953 s each on 16 vCPUs (AMD EPYC, Intel Xeon).", "r²SCAN+rVV10 force constants in VASP, 4 runs (100 atoms): 458 to 682 s each on 16 vCPUs (AMD EPYC, Intel Xeon).", "r²SCAN+rVV10 elastic constants in VASP, 6 runs (100 atoms): 732 to 1,248 s each on 16 vCPUs (AMD EPYC, Intel Xeon).", "HSE06 levels in VASP, 4 runs (100 atoms): 120 to 216 s each on 16 vCPUs (AMD EPYC, Intel Xeon).", "r²SCAN optical spectrum in VASP, 4 runs (100 atoms): 433 to 764 s each on 16 vCPUs (AMD EPYC)."]}